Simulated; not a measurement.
{"step": "Al(C2H5)2(EtCp)* → Al(C2H5)(EtCp)* + C2H5*", "abbreviations": {"EtCp": "ethylcyclopentadienyl, C7H9"}, "face": "NiAl(110)", "about": "Part of a network of reactions for the thermal atomic layer deposition of NiAl on itself. The slab was cut from the crystal at rev-vdW-DF2's lattice (a = 2.881 Å), and is 6.2 Å thick, with its lowest 50% of atoms held and Al and Ni outermost. In rev-vdW-DF2 it had the lowest surface energy of 8 endings of 5 low-index faces that aren't polar, each in its smallest cell, at chemical potentials midway between those of the film's equilibria with its two neighbouring solids. In rev-vdW-DF2's tests of this slab with Cl, CO and an adatom, a finer k-mesh than the energies' moved an energy of adsorption by up to 0.02 eV (1.2%), a wider cell (where the site was the same) by 0.01 eV (1.1%), and more held layers by 0.04 eV (2.9%), where the percentages are of those energies' mean size.", "method": "Plane-wave PAW DFT in our DFT code. rev-vdW-DF2 made the structures and vibrations, from starts that learned potentials proposed, and r²SCAN+rVV10, optB88-vdW and RPBE are single points on those structures. optB88-vdW is close kin to rev-vdW-DF2, so their agreement shows little, and RPBE has no dispersion, so it binds large fragments too weakly. A star marks what is adsorbed. Each fragment is alone in its cell on a clean face, where a film that grows is crowded and rough. Energies are electronic, with no zero-point energy unless they say so. The slab is Al56Ni56, with its lowest 56 atoms held, in a cell of 1.64 nm² by 25 Å, with a dipole correction. Its k-mesh is 2×2 shifted for structures and 3×3 for energies, which are extrapolated from a Gaussian smearing of 0.2 eV. Each energy had a search for lower electronic states. rev-vdW-DF2's also tested for a magnet, and the other methods have spin only where it found one. Wavenumbers are with the slab held still, so by the reduced mass the stretch of a bond to one of its atoms is too low, by up to about half where that atom is much the lighter. Reactants and products are each at their lowest found, and apart, from runs that aren't among those timed here. Free molecules and solids were relaxed in rev-vdW-DF2 too, in cells and meshes of their own, and each method has one cutoff for them and the slab. Atoms count as bonded within 1.22 times the sum of their covalent radii plus 0.1 Å, and hollows of different stacking aren't told apart.", "search": "The learned potential PET-MAD began 18 scans and 40 guesses with the bonds half made, and refined the lowest, which it also tried at 24 other places. Another learned potential climbed from 32 copies of the lowest tops. A second search began from a low pose of Al(C2H5)2(EtCp)* that DFT had relaxed, and DFT also tried pulling that apart. DFT tried 5 of the lowest paths, and a lower one may exist. Moves between sites and conformers are taken to be faster than the step. One calculator jumped between all these structures, which is the likely cause of any warning on its trajectory's energy.", "known_errors": ["Against 15 barriers of small molecules on Ru, Rh, Ir and NiAl, derived from measurements (three are those of functionals that match molecular beams, one of them RPBE), the mean absolute error was 0.41 eV (46% of the mean size) in rev-vdW-DF2, 0.50 (55%) in r²SCAN+rVV10, 0.35 (39%) in optB88-vdW and 0.16 (18%) in RPBE. On average rev-vdW-DF2 put the 7 from the gas 0.56 eV (77%) too low, the 5 splittings on the surface 0.29 eV (31%) too low and the 3 recombinations 0.28 eV (22%) too high. In rev-vdW-DF2, 29 differences between them of over 0.2 eV (0.87 on average) were 58% off, and 86% had the right sign. So rev-vdW-DF2 missed our pass mark (0.2 eV and 25%, with differences under 50% off and 85% right in sign). RPBE met it. Trends between faces are barely tested. No measured case had a halogen, a precursor or a large ligand, or was on Mo or a silicide.", "In all 26 whole reactions that were checked against tabulated enthalpies (of metal halides, carbonyls and RuO₄), all four methods put the way from the gaseous precursor to the film too far uphill, by a mean 1.6 to 1.9 eV a molecule (47% to 57% of the mean size). Their spread doesn't show this error, and how it's shared among the steps is unknown.", "A random 162 steps were searched again on PET-MAD alone, about three times as hard and from another seed. In rev-vdW-DF2 its top was over 0.1 eV lower (about 14% of a typical barrier) in 24, and that much higher in 11. Only 10 of the lower ones were converged saddles that lead to the products, and those were at most 0.5 eV lower.", "As a test of the program alone, VASP made r²SCAN+rVV10 single points on the same structures for 1099 steps of smaller fragments without spin. Its barriers differed from our DFT code's by a mean 0.004 eV (0.6% of their mean size), and by at most 0.03."], "outcome": "The top is a saddle that was converged on DFT's forces, with a negative curvature along its mode. DFT relaxations from its two sides gave the structures before and after it. Those could stop at 0.05 eV/Å, so either may be a shelf and no true minimum.", "top_above_the_reactants_eV": {"rev-vdW-DF2": 0.23, "r²SCAN+rVV10": 0.39, "optB88-vdW": 0.06, "RPBE": 0.15, "range": "0.33 eV, 159% of their mean size (0.33 eV without RPBE)"}, "top_above_the_free_molecule_eV": {"rev-vdW-DF2": -1.18, "r²SCAN+rVV10": -1.31, "optB88-vdW": -1.28, "RPBE": 0.74, "range": "2.05 eV, 182% of their mean size (0.13 eV without RPBE)", "signs": "differ, but only by RPBE's"}, "reaction_energy_eV": {"rev-vdW-DF2": 0.08, "r²SCAN+rVV10": 0.25, "optB88-vdW": -0.06, "RPBE": -0.23, "range": "0.48 eV, 310% of their mean size (0.31 eV without RPBE)", "signs": "differ"}, "rates": {"about": "By transition-state theory, at kT/h over the highest in free energy of the top and the two sides, with no tunnelling, diffusion or count of equivalent paths. Where two fragments meet, a constant is per site, and is to be multiplied by both coverages. The adsorbate's atoms vibrate harmonically on a rigid slab, with imaginary modes and those under 50 cm⁻¹ raised to that, which understates the entropy of what is loosely bound.", "°C": [200, 300, 400], "forward": {"rev-vdW-DF2_zero_point_change_to_the_top_eV": 0.02, "rev-vdW-DF2_prefactor_over_the_top_at_300_°C_per_s": "1.9e+12", "log10_rate_constant_per_s": {"rev-vdW-DF2": [9.6, 10.0, 10.4], "r²SCAN+rVV10": [7.9, 8.7, 9.2], "optB88-vdW": [11.4, 11.6, 11.7], "RPBE": [10.4, 10.7, 11.0], "range": [3.5, 2.9, 2.5], "range_without_RPBE": [3.5, 2.9, 2.5]}}, "backward": {"rev-vdW-DF2_zero_point_change_to_the_top_eV": 0.02, "rev-vdW-DF2_prefactor_over_the_top_at_300_°C_per_s": "2.5e+11", "log10_rate_constant_per_s": {"rev-vdW-DF2": [9.6, 9.9, 10.1], "r²SCAN+rVV10": [9.7, 9.9, 10.1], "optB88-vdW": [9.9, 10.1, 10.3], "RPBE": [7.1, 7.8, 8.3], "range": [2.8, 2.3, 2.0], "range_without_RPBE": [0.3, 0.2, 0.2]}}, "from_the_gas": {"about": "Of an ideal gas that is trapped at every collision, and then either leaves or takes this step, on 15 sites a nm².", "collisions_per_site_and_s_at_10_Pa": [6000.0, 5500.0, 5100.0], "log10_chance_per_collision": {"rev-vdW-DF2": [0.0, 0.0, 0.0], "r²SCAN+rVV10": [0.0, 0.0, 0.0], "optB88-vdW": [0.0, 0.0, 0.0], "RPBE": [-15.3, -13.8, -12.7], "range": [15.3, 13.8, 12.7], "range_without_RPBE": [0.0, 0.0, 0.0]}}}, "in_rev-vdW-DF2": {"apart": {"Al(C2H5)2(EtCp)*": "Al to 2 Al and 2 Ni; C to 1 Al; C to 1 Ni (×2); C to 1 Al and 1 Ni", "Al(C2H5)(EtCp)*": "Al to 2 Al and 2 Ni; C to 1 Al", "C2H5*": "C to 1 Al"}, "along_the_path": {"before": {"eV_against_the_top_on_the_structures_mesh": 0.0, "parting_Al1–C9_Å": 2.32, "bonded": "Al to 2 Al and 1 Ni; C to 1 Al"}, "top": {"eV_against_the_top_on_the_structures_mesh": 0.0, "parting_Al1–C9_Å": 2.59, "bonded": "Al to 2 Al and 1 Ni; C to 1 Al"}, "after": {"eV_against_the_top_on_the_structures_mesh": -0.08, "parting_Al1–C9_Å": 3.63, "bonded": "Al to 2 Al and 2 Ni; C to 1 Al"}}, "at_the_top": {"bonds_to_the_slab_Å": {"Al1–Ni(s)": [2.34], "Al1–Al(s)": [2.93, 2.98], "C9–Al(s)": [2.11]}, "own_bonds_Å": {"Al1–C2": 2.0, "C2–C5": 1.53, "C9–C12": 1.53, "C16–C20": 1.53, "C20–C23": 1.5, "Al1–C24": 2.12, "C23–C24": 1.45, "C24–C26": 1.46, "C26–C28": 1.38, "C23–C30": 1.4, "C28–C30": 1.44}, "bader_charge_e": -0.18, "bader_charges_e": {"Al1": 2.0, "C2": -0.65, "C5": 0.02, "C9": -0.65, "C12": 0.03, "C16": 0.03, "C20": 0.05, "C23": -0.04, "C24": -0.48, "C26": -0.1, "C28": -0.08, "C30": -0.2}, "work_function_eV": {"clean": 4.87, "with_it": 4.34}, "d_band_centre_of_the_bonded_atoms_when_clean_eV": -1.54, "largest_move_of_a_slab_atom_Å": 0.35, "wavenumbers_cm-1": "54i 42 55 59 69 76 89 108 112 126 128 142 160 180 190 198 213 228 237 256 275 303 364 370 435 534 556 580 593 605 637 720 760 772 807 823 864 871 894 899 938 943 973 979 982 986 1016 1043 1053 1082 1153 1160 1164 1181 1205 1212 1246 1285 1330 1354 1358 1361 1372 1385 1390 1412 1422 1430 1437 1440 1441 1449 1449 1475 2804 2832 2887 2904 2908 2917 2922 2929 2943 2954 2978 2982 2991 2995 3015 3022 3094 3107 3130", "structure_Å": "Al1 0.00 0.00 2.12; C2 -1.71 0.17 3.15; H3 -2.46 0.77 2.60; H4 -1.47 0.77 4.05; C5 -2.33 -1.17 3.56; H6 -1.70 -1.71 4.28; H7 -2.49 -1.83 2.70; H8 -3.32 -1.03 4.04; C9 0.53 2.51 2.44; H10 1.51 3.02 2.47; H11 0.72 1.67 3.15; C12 -0.55 3.42 3.05; H13 -0.50 4.42 2.60; H14 -1.56 3.04 2.87; H15 -0.41 3.54 4.14; C16 4.91 0.60 3.70; H17 5.44 0.10 2.87; H18 5.08 -0.01 4.61; H19 5.38 1.58 3.85; C20 3.42 0.74 3.41; H21 2.92 1.30 4.22; H22 3.30 1.37 2.50; C23 2.70 -0.55 3.20; C24 1.32 -0.83 3.55; H25 0.86 -0.32 4.41; C26 1.09 -2.25 3.30; H27 0.18 -2.80 3.54; C28 2.24 -2.77 2.74; H29 2.40 -3.81 2.45; C30 3.23 -1.73 2.65; H31 4.28 -1.89 2.40; Al(s) 0.45 2.29 0.35; Al(s) -1.91 0.63 -0.08; Ni(s) 0.46 -0.23 -0.17"}}, "notes": ["Whatever has over nine atoms other than H is in a wider cell than the rest. Each energy is taken against its own cell's clean slab.", "In RPBE the reactant lies above the free molecule at this structure, so that method's rates here mean little.", "No barrier was sought between the gas and its adsorbed state."], "doubts": ["Some of these results are doubtful; see the notes after them."], "notes_on_the_results": {"doubts": ["Al(C2H5)2(EtCp)* is 0.21 eV higher in rev-vdW-DF2 in the lowest pose found with no bond past the usual limit."]}, "run_times": ["a search for a fragment's poses with the learned potential PET-MAD (143 atoms): 1,449 s on 16 vCPUs (AMD EPYC).", "a search for a step's saddles with the learned potential PET-MAD, 2 runs (143 atoms): 1,175 to 2,177 s each on 16 vCPUs (AMD EPYC).", "rev-vdW-DF2 search for a saddle and its ends in our DFT code, with the learned potential PET-MAD choosing the steps, 4 runs (143 atoms): 1,340 to 9,922 s each on 16 vCPUs (AMD EPYC, Intel Xeon).", "rev-vdW-DF2 relaxation of a slab in our DFT code (112 atoms): 39 s on 16 vCPUs (AMD EPYC).", "rev-vdW-DF2 single point on a slab in our DFT code, with a search for lower electronic states, 3 runs (112 to 143 atoms): 30 to 1,331 s each on 16 vCPUs (AMD EPYC, Intel Xeon).", "r²SCAN+rVV10 single point on a slab in our DFT code, with a search for lower electronic states, 2 runs (112 to 143 atoms): 181 to 252 s each on 16 vCPUs (AMD EPYC).", "optB88-vdW single point on a slab in our DFT code, with a search for lower electronic states, 2 runs (112 to 143 atoms): 49 to 187 s each on 16 vCPUs (AMD EPYC, Intel Xeon).", "RPBE single point on a slab in our DFT code, with a search for lower electronic states, 2 runs (112 to 143 atoms): 39 to 66 s each on 16 vCPUs (AMD EPYC).", "searches for saddles and their ends with a learned potential, and not DFT (143 atoms): 21 s on one shared H100.", "rev-vdW-DF2 force constants of an adsorbate by finite differences in our DFT code, 6 runs (143 atoms): 1,125 to 3,011 s each on 16 vCPUs (Intel Xeon)."]}